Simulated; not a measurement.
{"formula": "Ba4OF6", "space_group": "P4_2/nmc", "property": "refractive index and optical absorption", "method": {"name": "r²SCAN by independent particles, moved to HSE06's gap, without excitons, local fields, phonons or spin–orbit coupling", "program": "dft", "known_error": "In our tests on 54 crystals with direct gaps over 1.2 eV, it missed the refractive index measured below the gap by 3% on average, while Abbe numbers were about a quarter too high, and absorption near the edge was often only half the measured."}, "notes": ["The remaining notes are on the crystal's structure and ground state.", "The gap of a halide in r²SCAN is typically 25 to 35% too narrow, by our tests."], "caution": "The crystal's structure or ground state is in some doubt; see the notes after the results.", "structure": {"origin_choice": 2, "cell": {"a": 8.701, "c": 6.255}, "sites": [["Ba", "8g", 0.25, 0.0037, 0.0441], ["O", "2a", 0.75, 0.25, 0.75], ["F", "4d", 0.25, 0.25, 0.2851], ["F", "8f", 0.5276, 0.4724, 0.25]], "relaxed_in": "r²SCAN", "starting_structure": "a calculated one from the Materials Project"}, "values": {"refractive_index_at_long_wavelengths": 1.56, "electronic_permittivity": 2.43, "refractive_index_at_589_nm": 1.57, "refractive_index_at_589_nm_by_polarisation": {"across c": 1.58, "along c": 1.57}, "birefringence_at_long_wavelengths": 0.005, "birefringence_at_589_nm": 0.005, "abbe_number": 57, "onset_of_direct_absorption_at_1_per_μm_eV": 5.23, "onset_above_band_gap_eV": 0.2, "onset_of_direct_absorption_at_10_per_μm_eV": 6.43, "direct_absorption_at_589_nm_per_μm": 0, "efficiency_of_an_ideal_solar_cell_0.5_μm_thick_by_direct_absorption_percent": 0.0}, "ground_state": {"method": "r²SCAN", "program": "dft", "energy_above_hull_meV_per_atom": 25, "magnetic_order": "none"}, "notes_on_the_results": {"notes": ["Every transition is moved up by 1.04 eV, which makes the least direct gap 5.03 eV, as in HSE06. That is also its band gap.", "The transition across r²SCAN's least direct gap, at Γ, is weak: its Kane energy 2|p|²/m is 0.29 eV, as a mean over polarisations (0.43 across c and 0.00 along c). That is summed over the 4 transitions within about 0.03 eV of the lowest. The first transition at that point whose mean Kane energy is 1 eV or more lies 2.12 eV higher.", "Some polarisation reaches 1 per μm at 5.22 eV, and at 5.30 eV all of them do, a spread of 0.08 eV. By axis, it is first reached at 5.30 eV across c and 5.22 eV along c.", "Up to 12 eV, the mean ε₂, smoothed, has peaks of 0.79 at 7.2 eV and 2.8 at 10.3 eV.", "The onsets share the error of HSE06's gap. In our tests on crystals other than halides to which it gave 4 to 6 eV, HSE06 missed 14 measured band gaps by 0.4 eV on average, nearly always too narrow, and 28 edges of absorption by as much, either way.", "The remaining notes are on the crystal's structure and ground state.", "Learned potentials relaxed some other structures of this formula and put them higher, and DFT didn't calculate them, so one may still be lower."]}, "run_times": {"this_property": ["HSE06 single point with band energies (22 atoms, 3×3×3 k-mesh, bands at 6 k-points): 35 s on 16 vCPUs (AMD EPYC).", "r²SCAN single point with independent-particle optics, 2 runs (22 atoms, 54 k-points): 37 s (1 k-point for the optics, 87 empty bands) and 29 min (130 empty bands) on 4 vCPUs (AMD EPYC).", "Together these used 2.1 vCPU-hours."]}}